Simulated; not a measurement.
{"material": "amorphous SiO₂/largely crystalline HfO₂ with an oxide layer of 50% Nd and 50% W", "family": "dipole layers between amorphous silica and largely crystalline hafnia", "design": {"dopant": "W", "codopant": "Nd", "share": 50}, "added_cations_1e14_per_cm2": {"Nd": 3.63, "W": 3.63}, "method": "Learned potentials made this structure. NEP89 quenched the two films, and PET-MAD relaxed them, and then, with every mass set to 25 u, melted the middle of the stack at 5000 K, held it at 3200 K for 4.5 ps, cooled it to 1400 K in 9 ps and then to 100 K, and relaxed it. r²SCAN in our DFT code at 500 eV (PAW, Γ point, dipole correction) then relaxed it for up to 12 steps, towards 0.12 eV/Å. Atoms tagged 0 stayed where the potentials put them, and those tagged 2 moved as one body. The undoped stacks' and crystalline oxides' values were calculated beforehand in our DFT code, with the same PAW files. A threshold shift is the vacuum step of a blank, which is the same stack with a layer of HfO₂, less this stack's. The learned potential is poor for open 4f shells, so it melted La in place of Nd, and only the DFT relaxation tells the two apart. There Nd is trivalent, with its 4f electrons held in the core, so their levels are left out of the gap.", "check_against_measurements": "This method missed its check: for six elements, differences between mean shifts were 0.32 V off, where 0.25 was allowed and predicting no change gives 0.44. That supports a large change's direction, and not its size. The other quantities are unchecked. No measured shift was compared for Nd. No measured shift was compared for W.", "limits": "There is no silicon channel, gate metal or fixed charge, and the layer was put at the interface by hand. The potentials have no explicit long-range electrostatics. PET-MAD's energies favour large dipoles more than r²SCAN's do, so it probably exaggerates differences between layers. The slab's free faces can set its gap. The melt's height is fixed by an assumed volume for each oxide, which the added thickness mostly repeats.", "note": "This is one small glass. Its step scatters from glass to glass by 0.6 to 1.2 V, depending on the layer, so only the mean of many is a prediction. A state's shares are as our DFT code divides it among the atoms, and another division would give other shares.", "caution": "Some of these results are doubtful; see the notes after them.", "zero_of_the_shifts": "The blank only adds HfO₂ to HfO₂, which should shift nothing, yet its vacuum step lies 0.26 ± 0.05 V from that of the stack with no layer, for an unknown cause. So the zero of these shifts is unsure by about that much, and those from the blank were mostly more negative than the measured ones.", "threshold_shift_of_all_cells_V": {"mean": -0.322, "standard_error": 0.081, "cells": 128, "mean_from_the_stack_with_no_layer": -0.058}, "r2SCAN": {"vacuum_step_hafnia_less_silica_eV": -1.34, "slab_gap_eV": 3.109, "highest_filled_state_shares": {"O": 0.95, "Si": 0.02, "Hf": 0.0, "W": 0.01, "Nd": 0.02}, "lowest_empty_state_shares": {"O": 0.37, "Si": 0.0, "Hf": 0.05, "W": 0.57, "Nd": 0.01}, "threshold_shift_V": -0.337, "largest_force_left_eV_per_angstrom": 0.114, "dopants": {"Nd": {"effective_coordination_number": 5.21, "oxygen_bond_angstrom": 2.369, "share_of_its_oxygens_on_Si": 0.05, "share_of_its_oxygens_on_Hf": 0.65}, "W": {"effective_coordination_number": 5.0, "oxygen_bond_angstrom": 1.867, "share_of_its_oxygens_on_Si": 0.1, "share_of_its_oxygens_on_Hf": 0.6}}, "Si_O_Si_bridges": 46, "oxygens_on_one_Si": 4, "O_O_bonds": 0}, "structure_from_the_learned_potentials": {"cell_angstrom": [10.5, 10.5, 30.0], "elements": "O O O O Si O O Si Si Si O O Si O O O O Si Si O O O O O Si Si O Si O O O O O Si Si Si O Si Si Si Si O O O O O O Si O O O O O O O O O O Si Si Si O O Si O O Si O O O Si O O O Hf O O Hf O O O Hf O O Hf O Hf Hf O O O O Hf Hf Hf O O O Hf Hf O O O O O O O Hf Hf Hf Hf O O Hf Hf O O O O Hf O O Hf Hf O Hf O Hf O O O Hf O O O O O O Hf O O O O O O O W O O Nd Nd W O O O Nd O Nd O O O O O O O O W W O O", "tags": "01001011111001110110111010011010100000000111001001101010000100000110111021211212122221222112111221122222221111111222111112112112121212122222121111111111111111111111111111", "positions_angstrom": [[6.782, 2.084, 7.493], [9.853, 8.312, 10.656], [2.41, 1.189, 8.291], [6.141, 0.869, 5.254], [1.596, 5.929, 13.404], [6.708, 7.78, 6.522], [5.046, 7.472, 12.134], [10.427, 0.833, 11.474], [0.016, 5.378, 9.785], [6.454, 8.319, 12.065], [2.615, 3.045, 11.917], [4.824, 8.987, 5.375], [7.979, 6.825, 6.94], [5.049, 1.988, 12.011], [4.504, 6.073, 10.07], [1.052, 6.501, 10.373], [10.348, 5.186, 8.175], [2.484, 0.302, 9.682], [8.644, 7.451, 9.931], [9.706, 1.882, 7.896], [1.339, 0.788, 10.684], [10.03, 10.249, 12.591], [9.016, 5.888, 10.247], [5.014, 4.557, 7.691], [5.3, 0.651, 11.104], [10.426, 5.354, 6.56], [1.465, 5.712, 6.108], [1.033, 3.452, 11.942], [2.25, 9.286, 9.213], [2.702, 5.34, 8.386], [0.494, 4.002, 10.505], [10.083, 3.88, 6.004], [0.061, 2.218, 12.322], [9.359, 0.531, 8.73], [7.016, 2.098, 5.881], [4.957, 0.007, 5.982], [5.346, 5.989, 5.432], [6.513, 0.741, 8.35], [1.21, 9.049, 8.014], [5.143, 7.518, 6.042], [9.977, 2.309, 6.35], [7.284, 7.932, 10.718], [1.884, 8.773, 11.796], [10.137, 1.708, 15.48], [9.336, 6.486, 6.065], [7.905, 10.429, 8.369], [3.843, 0.262, 10.546], [2.366, 6.455, 7.259], [0.948, 1.643, 6.015], [5.898, 9.901, 11.964], [6.202, 1.098, 9.872], [7.331, 5.355, 7.129], [0.473, 7.014, 12.924], [8.602, 1.874, 5.541], [4.144, 3.521, 9.899], [1.222, 7.476, 7.804], [6.362, 3.542, 5.48], [3.753, 7.246, 6.905], [2.174, 0.802, 6.695], [4.321, 6.094, 11.698], [5.979, 4.816, 6.41], [10.334, 9.829, 8.289], [5.356, 10.391, 7.579], [4.13, 4.898, 9.007], [1.809, 9.721, 6.666], [2.868, 6.174, 12.387], [4.162, 3.285, 11.52], [3.577, 0.885, 5.874], [9.321, 0.88, 10.3], [4.848, 4.611, 12.178], [0.72, 7.736, 11.435], [8.545, 7.534, 8.26], [7.566, 5.697, 22.92], [9.265, 6.944, 21.071], [2.314, 6.816, 23.216], [0.679, 5.645, 19.729], [0.719, 2.438, 19.34], [9.316, 1.565, 23.218], [4.293, 5.084, 17.551], [7.564, 8.223, 22.728], [5.948, 6.967, 21.059], [4.064, 4.233, 24.316], [4.056, 2.976, 22.733], [5.815, 8.189, 24.679], [2.314, 1.568, 23.218], [5.267, 2.755, 16.439], [5.816, 6.815, 23.211], [4.064, 9.482, 24.314], [2.317, 5.382, 24.746], [2.191, 2.921, 16.471], [2.341, 7.374, 21.099], [0.562, 8.223, 22.73], [3.554, 6.548, 16.237], [0.264, 0.498, 20.046], [2.929, 9.139, 17.672], [5.818, 5.381, 24.74], [0.563, 2.974, 22.735], [6.732, 9.866, 20.362], [9.01, 9.174, 17.686], [5.816, 1.565, 23.216], [9.316, 2.938, 24.688], [2.312, 8.19, 24.686], [5.815, 0.129, 24.743], [2.316, 0.131, 24.744], [4.064, 0.45, 22.924], [7.564, 2.973, 22.732], [5.854, 1.976, 21.189], [7.564, 8.116, 20.687], [7.682, 2.638, 20.542], [0.626, 3.932, 20.668], [3.367, 9.54, 20.91], [5.32, 4.117, 19.803], [6.988, 2.548, 18.639], [0.565, 9.478, 24.315], [7.566, 9.478, 24.313], [9.316, 0.128, 24.745], [7.29, 10.299, 17.286], [8.973, 4.127, 20.304], [1.714, 9.454, 19.622], [5.889, 9.606, 18.612], [2.634, 3.947, 20.668], [7.566, 0.448, 22.926], [0.393, 2.259, 17.256], [3.998, 2.358, 20.456], [9.314, 8.186, 24.682], [0.467, 7.656, 20.184], [2.292, 1.062, 21.128], [7.567, 4.231, 24.313], [7.499, 8.048, 18.668], [9.314, 5.38, 24.742], [9.83, 9.441, 15.769], [0.566, 4.23, 24.319], [5.536, 9.412, 14.807], [5.814, 2.941, 24.684], [4.21, 8.518, 19.34], [0.566, 0.447, 22.925], [0.567, 5.695, 22.926], [2.314, 2.94, 24.69], [9.317, 6.814, 23.213], [4.056, 8.225, 22.73], [9.27, 1.504, 21.064], [4.064, 5.699, 22.925], [9.933, 3.894, 17.28], [6.897, 4.946, 17.448], [2.189, 6.009, 14.898], [5.277, 6.403, 14.944], [6.316, 7.836, 15.322], [5.287, 7.944, 16.96], [3.974, 2.465, 18.424], [6.479, 0.938, 15.404], [3.86, 6.053, 19.835], [10.03, 0.188, 14.499], [4.499, 0.02, 17.318], [3.906, 1.179, 15.023], [4.379, 0.361, 19.905], [3.112, 9.471, 13.583], [10.01, 0.492, 18.159], [9.043, 5.583, 18.298], [8.244, 0.584, 14.144], [2.951, 8.522, 15.768], [7.894, 7.7, 16.144], [10.259, 7.67, 18.235], [9.592, 9.334, 20.135], [1.36, 0.12, 14.28], [7.138, 7.962, 13.483], [2.058, 0.534, 17.256], [3.477, 1.666, 16.692], [5.678, 3.799, 17.976], [0.913, 4.49, 13.16], [2.62, 7.133, 17.922]]}, "structure_after_r2SCAN": {"cell_angstrom": [10.5, 10.5, 30.0], "elements": "O O O O Si O O Si Si Si O O Si O O O O Si Si O O O O O Si Si O Si O O O O O Si Si Si O Si Si Si Si O O O O O O Si O O O O O O O O O O Si Si Si O O Si O O Si O O O Si O O O Hf O O Hf O O O Hf O O Hf O Hf Hf O O O O Hf Hf Hf O O O Hf Hf O O O O O O O Hf Hf Hf Hf O O Hf Hf O O O O Hf O O Hf Hf O Hf O Hf O O O Hf O O O O O O Hf O O O O O O O W O O Nd Nd W O O O Nd O Nd O O O O O O O O W W O O", "tags": "01001011111001110110111010011010100000000111001001101010000100000110111021211212122221222112111221122222221111111222111112112112121212122222121111111111111111111111111111", "positions_angstrom": [[6.782, 2.084, 7.493], [9.77, 8.424, 10.62], [2.41, 1.189, 8.291], [6.141, 0.869, 5.254], [1.505, 6.076, 13.323], [6.708, 7.78, 6.522], [5.014, 7.502, 12.059], [10.322, 0.961, 11.416], [0.042, 5.48, 9.769], [6.372, 8.392, 11.956], [2.57, 3.003, 11.961], [4.824, 8.987, 5.375], [7.979, 6.825, 6.94], [5.035, 2.04, 12.03], [4.499, 6.08, 10.048], [1.027, 6.682, 10.273], [10.348, 5.186, 8.175], [2.417, 0.343, 9.692], [8.615, 7.484, 9.922], [9.706, 1.882, 7.896], [1.244, 0.866, 10.65], [9.877, 10.418, 12.539], [9.038, 5.94, 10.26], [5.014, 4.557, 7.691], [5.249, 0.737, 11.053], [10.426, 5.354, 6.56], [1.465, 5.712, 6.108], [1.019, 3.547, 11.967], [2.224, 9.314, 9.24], [2.702, 5.34, 8.386], [0.598, 4.152, 10.521], [10.083, 3.88, 6.004], [-0.074, 2.371, 12.238], [9.359, 0.531, 8.73], [7.016, 2.098, 5.881], [4.957, 0.007, 5.982], [5.346, 5.989, 5.432], [6.513, 0.741, 8.35], [1.21, 9.049, 8.014], [5.143, 7.518, 6.042], [9.977, 2.309, 6.35], [7.226, 7.918, 10.659], [1.747, 8.922, 11.856], [9.808, 2.371, 15.209], [9.336, 6.486, 6.065], [7.905, 10.429, 8.369], [3.735, 0.387, 10.619], [2.366, 6.455, 7.259], [0.948, 1.643, 6.015], [5.863, 9.946, 11.763], [6.11, 1.209, 9.814], [7.331, 5.355, 7.129], [0.312, 7.028, 12.771], [8.602, 1.874, 5.541], [4.09, 3.539, 9.925], [1.222, 7.476, 7.804], [6.362, 3.542, 5.48], [3.753, 7.246, 6.905], [2.174, 0.802, 6.695], [4.255, 6.146, 11.67], [5.979, 4.816, 6.41], [10.334, 9.829, 8.289], [5.356, 10.391, 7.579], [4.13, 4.898, 9.007], [1.809, 9.721, 6.666], [2.772, 6.224, 12.281], [4.102, 3.328, 11.548], [3.577, 0.885, 5.874], [9.226, 0.984, 10.255], [4.758, 4.664, 12.205], [0.642, 7.861, 11.386], [8.545, 7.534, 8.26], [7.298, 6.517, 22.582], [9.008, 7.75, 20.744], [2.046, 7.636, 22.878], [0.342, 6.401, 19.371], [0.481, 3.212, 18.974], [9.048, 2.385, 22.879], [4.07, 5.78, 17.333], [7.296, 9.044, 22.389], [5.68, 7.782, 20.737], [3.796, 5.053, 23.978], [3.788, 3.796, 22.395], [5.547, 9.009, 24.341], [2.046, 2.388, 22.88], [5.077, 3.405, 16.116], [5.549, 7.635, 22.873], [3.796, 10.302, 23.976], [2.049, 6.202, 24.408], [1.948, 3.606, 16.063], [2.084, 8.088, 20.769], [0.294, 9.043, 22.392], [3.318, 7.182, 16.044], [0.024, 1.295, 19.704], [2.699, 9.834, 17.389], [5.55, 6.201, 24.402], [0.295, 3.794, 22.397], [6.565, 10.718, 19.984], [8.759, 9.962, 17.48], [5.548, 2.385, 22.878], [9.048, 3.758, 24.35], [2.044, 9.01, 24.348], [5.547, 0.949, 24.405], [2.048, 0.951, 24.406], [3.796, 1.27, 22.586], [7.296, 3.793, 22.394], [5.578, 2.748, 20.87], [7.333, 8.942, 20.367], [7.408, 3.406, 20.208], [0.361, 4.699, 20.296], [3.111, 10.332, 20.591], [5.098, 4.837, 19.489], [6.687, 3.193, 18.329], [0.297, 10.298, 23.977], [7.298, 10.298, 23.975], [9.048, 0.948, 24.406], [7.031, 11.002, 16.908], [8.669, 4.886, 19.868], [1.462, 10.214, 19.308], [5.646, 10.364, 18.284], [2.368, 4.764, 20.297], [7.298, 1.268, 22.588], [0.124, 3.055, 16.886], [3.739, 3.155, 20.111], [9.046, 9.006, 24.344], [0.232, 8.396, 19.832], [2.013, 1.866, 20.79], [7.299, 5.051, 23.974], [7.216, 8.797, 18.387], [9.046, 6.2, 24.404], [9.6, 10.083, 15.594], [0.298, 5.05, 23.981], [5.353, 9.957, 14.492], [5.546, 3.761, 24.346], [3.975, 9.288, 19.076], [0.298, 1.267, 22.587], [0.299, 6.515, 22.588], [2.046, 3.76, 24.351], [9.049, 7.634, 22.875], [3.788, 9.045, 22.392], [9.033, 2.309, 20.729], [3.796, 6.519, 22.587], [9.705, 4.693, 16.887], [6.703, 5.608, 17.141], [2.022, 6.392, 14.805], [5.036, 6.982, 14.831], [6.109, 8.408, 15.162], [5.022, 8.65, 16.754], [3.704, 3.195, 18.074], [6.178, 1.53, 15.028], [3.704, 6.832, 19.566], [9.778, 0.787, 14.297], [4.259, 0.721, 16.99], [3.698, 1.821, 14.71], [4.121, 1.139, 19.603], [2.847, 10.13, 13.441], [9.744, 1.288, 17.852], [8.808, 6.382, 17.926], [8.018, 1.131, 13.828], [2.69, 9.135, 15.502], [7.665, 8.271, 16.015], [10.005, 8.424, 17.911], [9.339, 10.108, 19.768], [1.126, 0.784, 14.134], [7.03, 8.247, 13.415], [1.84, 1.247, 16.97], [3.229, 2.371, 16.366], [5.46, 4.477, 17.644], [0.935, 4.564, 13.201], [2.403, 7.839, 17.732]]}, "notes_on_the_results": {"known_limit": "Where our DFT code holds a lanthanide's 4f shell in the core, it uses pslibrary's PAW files with an added f projector. That projector was set by agreement with VASP, so a repeat in VASP isn't wholly independent. "}, "run_times": ["melt and quench of 2 cells with the learned potential PET-MAD, 64 runs (170 atoms): 2,180 to 5,684 s each on 4 vCPUs (AMD EPYC, Intel Xeon).", "r²SCAN relaxation in our DFT code, 128 runs (170 atoms): 143 to 1,262 s each on 16 vCPUs (AMD EPYC, Intel Xeon).", "HSE06 single point in our DFT code, 4 runs (170 atoms): 430 to 771 s each on 16 vCPUs (AMD EPYC, Intel Xeon)."]}